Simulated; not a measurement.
{"reaction": "CaH2 → CaH + H", "what": "Loss of H from calcium dihydride as a radical, in the gas", "about": "Each species is calculated as one uncharged molecule in vacuum, in its lowest form found, whatever its form in a real solid, liquid or vapour. Molecules are chosen to fill series, and some have never been made.", "series": ["Loss of H from MH2 as a radical, in the gas", "Loss of X from CaX2 as a radical, in the gas"], "method": {"program": "The DFT code, in Gaussian basis sets, with all electrons and scalar relativity (X2C).", "structures": "Shapes, conformers and spins were searched with the learned potential OrbMol-v2. The lowest few of each spin were then relaxed in PBE0-D3(BJ), which also gave the harmonic vibrations. That used x2c-TZVPPall on C and H, and the energies' basis on other atoms.", "energies": "Single points on those structures, each with a search for lower electronic states, in x2c-TZVPPall (quadruple zeta from K on) with added diffuse functions, and with no counterpoise correction. Open shells are unrestricted, and so is a singlet where that lowers it. Each species has the spin that is lowest in ωB97M-V, which is the main method. ωB97M(2) is a double hybrid.", "CCSD(T)": "On restricted Hartree–Fock orbitals, in x2c-TZVPPall, plus MP2's change on going to x2c-QZVPPall with added diffuse functions. Hf to Hg instead have cc-pwCVTZ-PP and cc-pwCVQZ-PP, with core potentials. The valence is correlated, with any shells just under it, and the rest is frozen. It isn't extrapolated to a complete basis.", "thermal_terms": "An ideal gas at 1 bar, of rigid rotors with PBE0-D3(BJ)'s unscaled harmonic vibrations. The entropy of modes under about 100 cm⁻¹ is damped by Grimme's formula. Only one conformer counts, so entropies and free energies of floppy molecules are rough. All the methods share these terms, and the spin–orbit shift.", "charges_and_bond_orders": "Intrinsic charges and spin populations come from the DFT code's own form of intrinsic atomic orbitals, and bond orders are Wiberg–Mayer indices in similar orbitals.", "spin_orbit_coupling": "Only degenerate radicals' first-order lowering is counted, from their PBE0 orbitals, or for a free atom from the DFT code's built-in PBE atom."}, "check_against_measurements": "This reaction counts as unchecked, as the check had too few cases like it. On 36 measured main-group bond enthalpies (nearly all to H, halogens or alkyls, and none of them to Ga or In), ωB97M-V is off by a mean of 10 kJ/mol (3.1%), and passes the marks that were set beforehand.", "check_of_the_search": "Of 139 random reactions that were searched again, with 2.5 times the effort and other random starts, 0 of 263 species and 2 of 32 saddles came out over 4 kJ/mol lower. The largest fall in a barrier was 41 kJ/mol (13%). The reaction enthalpies moved by a mean of 0.1 kJ/mol (0.04%). That leaves out 1 whose repeat hadn't ended.", "products_less_reactants": {"enthalpy_at_298_K_kJ_per_mol": {"ωB97M-V": 264.6, "PBE0-D3(BJ)": 237.8, "r²SCAN-D4": 246.8, "ωB97M(2)": 244.0, "CCSD(T)": 253.7}, "agreement": "The 5 values agree on its sign. They span 27 kJ/mol, or 10% of ωB97M-V's.", "its_parts_kJ_per_mol": {"ωB97M-V electronic energy": 270.2, "spin–orbit shift": 0.0, "PBE0-D3(BJ) zero-point energy": -9.3, "heating to 298 K": 3.7}, "PBE0-D3(BJ)_entropy_at_298_K_J_per_mol_K": 95, "ωB97M-V_Gibbs_energy_at_1_bar_kJ_per_mol": {"298 K": 236, "500 K": 217, "700 K": 197}, "D3(BJ)_dispersion's_part_of_PBE0's_value_kJ_per_mol": 0.3}, "the_broken_bond_in_PBE0-D3(BJ)": {"ligand": "H", "distances_Å": {"Ca–H": 2.018}, "bond_order": 0.49, "relaxed_force_constant_N_per_m": 93, "ligand's_intrinsic_charge_e": -0.74, "ligand's_Bader_charge_e": -0.77, "electronic_energy_to_part_the_unrelaxed_fragments_kJ_per_mol": 243, "their_relaxation_afterwards_kJ_per_mol": {"the rest": 0, "the ligand": 0}}, "ceilings_on_the_rate": {"method": "A rough ceiling, as no path was searched: the equilibrium constant, times the rate at which the two products would rejoin if every collision of hard spheres 5 Å across did so, and at most kT/h. A barrier to rejoining, a change of spin or the need to line up makes the real rate lower, perhaps by powers of ten. It's the forward rate alone, in the high-pressure limit, so a small molecule at a reactor's pressure can be far slower, and a surface far faster. The rates aren't checked against measurements, and an error of 10 kJ/mol changes one 8-fold at 300 °C. The methods share their entropies, whose error can be tenfold too, and isn't in the spread.", "200 °C": {"log10_of_the_rate_per_s": {"ωB97M-V": -13.6, "PBE0-D3(BJ)": -10.7, "r²SCAN-D4": -11.7, "ωB97M(2)": -11.4, "CCSD(T)": -12.4}, "spread_across_methods_in_powers_of_ten": 3.0, "in_ωB97M-V": {"set_by": "the products' parting", "ΔH_kJ_per_mol": 266, "log10_of_the_prefactor_of_exp(−ΔH/RT)_per_s": 15.7}}, "300 °C": {"log10_of_the_rate_per_s": {"ωB97M-V": -8.6, "PBE0-D3(BJ)": -6.1, "r²SCAN-D4": -6.9, "ωB97M(2)": -6.7, "CCSD(T)": -7.6}, "spread_across_methods_in_powers_of_ten": 2.4, "in_ωB97M-V": {"set_by": "the products' parting", "ΔH_kJ_per_mol": 266, "log10_of_the_prefactor_of_exp(−ΔH/RT)_per_s": 15.7}}, "400 °C": {"log10_of_the_rate_per_s": {"ωB97M-V": -5.0, "PBE0-D3(BJ)": -2.9, "r²SCAN-D4": -3.6, "ωB97M(2)": -3.4, "CCSD(T)": -4.1}, "spread_across_methods_in_powers_of_ten": 2.1, "in_ωB97M-V": {"set_by": "the products' parting", "ΔH_kJ_per_mol": 267, "log10_of_the_prefactor_of_exp(−ΔH/RT)_per_s": 15.7}}}, "species": [{"species": "CaH2", "name": "calcium dihydride", "formula": "H2Ca", "spin": "singlet", "starts_relaxed": {"by the learned potential": 8, "by DFT, until clearly higher": 3}, "in_PBE0-D3(BJ)": {"bonds_to_the_centre": [{"ligand": "H", "count": 2, "distances_Å": {"Ca–H": 2.018}, "bond_order": 0.49, "relaxed_force_constant_N_per_m": 93, "ligand's_intrinsic_charge_e": -0.74}], "angles_degrees": {"H–Ca–H": [141]}, "centre's_charge_e": {"intrinsic": 1.49, "Bader": 1.53}, "dipole_moment_D": 4.21, "highest_filled_level_eV": -5.78, "orbital_gap_eV": 4.16, "zero_point_energy_kJ_per_mol": 17.1, "entropy_at_298_K_J_per_mol_K": 221, "strongest_harmonic_infrared_bands_[cm⁻¹,km/mol]": [[275, 580], [1255, 939], [1334, 44]], "atoms_Å": "Ca 0.000 0.000 0.000; H -1.878 -0.164 0.721; H 1.313 -0.969 -1.187"}}, {"species": "CaH", "name": "calcium monohydride", "formula": "HCa", "spin": "doublet", "⟨S²⟩_in_ωB97M-V": 0.752, "starts_relaxed": {"by the learned potential": 8, "by DFT, until clearly higher": 1}, "in_PBE0-D3(BJ)": {"bonds_to_the_centre": [{"ligand": "H", "count": 1, "distances_Å": {"Ca–H": 1.979}, "bond_order": 0.51, "relaxed_force_constant_N_per_m": 100, "ligand's_intrinsic_charge_e": -0.8}], "centre's_charge_e": {"intrinsic": 0.8, "Bader": 0.73}, "centre's_intrinsic_spin_population": 0.81, "dipole_moment_D": 2.37, "highest_filled_level_eV": -4.04, "orbital_gap_eV": 2.12, "zero_point_energy_kJ_per_mol": 7.8, "entropy_at_298_K_J_per_mol_K": 201, "strongest_harmonic_infrared_bands_[cm⁻¹,km/mol]": [[1311, 348]], "atoms_Å": "Ca 0.000 0.000 0.000; H -1.637 0.526 0.981"}}, {"species": "H", "name": "hydrogen atom", "formula": "H", "smiles": "[H]", "spin": "doublet", "⟨S²⟩_in_ωB97M-V": 0.75}], "run_times": ["search over shapes, conformers and spins, with the learned potential OrbMol-v2, 2 runs (2 to 3 atoms): 13 to 15 s each on 4 vCPUs (AMD EPYC).", "PBE0-D3(BJ) relaxations and vibrations, in the DFT code, 3 runs (1 to 3 atoms): 4 to 40 s each on 4 vCPUs (AMD EPYC, Intel Xeon).", "single points in four functionals, with PBE0's charges and bond orders, in the DFT code, 3 runs (1 to 3 atoms): 7 to 27 s each on 4 vCPUs (AMD EPYC, Intel Xeon).", "CCSD(T) in a triple-zeta basis, and MP2 in a quadruple-zeta one, in the DFT code, 3 runs (1 to 3 atoms): 2 to 9 s each on 4 vCPUs (AMD EPYC).", "PBE0-D3(BJ) single points of the two unrelaxed fragments, in the DFT code (2 atoms): 10 s on 4 vCPUs (AMD EPYC)."]}